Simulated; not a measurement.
{"material": "A free film of monoclinic (P2₁/c) HfO2 with (010) faces, 3 layers of cations thick, at its crystal's own lattice, bare", "series": ["A free film of HfO2 with faces that come from the fluorite cube's {100}, 3 layers of cations thick, at its crystal's own lattice, bare. What changes is the phase and its face.", "A free film of monoclinic (P2₁/c) HfO2 with (010) faces, at its crystal's own lattice, bare. What changes is the thickness.", "A free film of a compound in the phase monoclinic (P2₁/c) with (010) faces, 3 layers of cations thick, at its crystal's own lattice, bare. What changes is the compound."], "method": "Plane-wave PAW DFT in VASP 6.6.1, with static nuclei and a 600 eV cutoff, on a neutral periodic film of Hf6O12 with 14 Å of vacuum and a dipole correction. It was cut from the crystal's r²SCAN+rVV10 structure (indexed on a cell of 5.087, 5.183 and 5.249 Å at 90.0°, 99.3° and 90.0°), with a face of 5.087 × 5.249 Å at 80.7°. Energies are on a 2×2 k-mesh that is shifted off Γ. Levels are on a 2×2 one with Γ, which can miss a band's edge, and so are HSE06's energies, as differences from r²SCAN+rVV10's. One-shot HSE06 is HSE06's energy and levels on r²SCAN+rVV10's orbitals, without self-consistency. There is no vibrational energy, substrate or electrode. The learned potential PET-MAD, with an electrostatic term of ours, relaxed 163 arrangements of a face on 1 cut between the layers of cations, with the inside held, and then 32 whole films. It also relaxed 16 starts made from the forms that like films take at another thickness or strain, in a smaller cell or in a like compound. With steps from PET-MAD, r²SCAN+rVV10 relaxed 5 structures, and this is the lowest that keeps the phase. The others ended +0.04, -1.46, -1.46 and -1.46 eV from it. One that only DFT keeps may have little or no barrier against leaving its phase. No larger cell was searched, and no other phase unless this film or a like one fell into it. Every atom was free, with no symmetry. The other functionals' values are single points on that structure and on its crystal's. By our own marks, a film keeps its phase if at most a twentieth of its middle layers' bonds break, as few are new, and as vectors they lie within 0.42 Å of the crystal's on average. A bond that moves by over 1.2 Å counts as broken.", "known_errors": ["r²SCAN+rVV10's bare surface energies, as means over Wulff shapes, against 17 measured on oxides, nearly all by calorimetry on powders: 28% off on average (our mark is 25%), and 7 are too large in size; the changes between them are 79% off (mark 50%), and 37 of 49 go the right way. This missed our marks. The measurements disagree too: monoclinic ZrO2 has 3.45 J/m² by its heat of solution (Radha et al., 2009), and 1.93 by that of adsorbing water (Drazin and Castro, 2015).", "r²SCAN+rVV10's shifts of the outer atoms, against 18 from diffraction on TiO2, Al2O3, MgO and ZnO: 64% off on average (our mark is 40%), and 12 are too large in size; 16 of 18 have the right sign. This missed our marks.", "The crystals' ionisation energies in HSE06, one-shot or self-consistent, against 9 from photoemission on oxides and GaN: 7% off on average (our mark is 10%), and 3 are too large in size; the changes between them are 71% off (mark 50%), and 24 of 27 go the right way. This missed our marks.", "A search with twice the effort, from another seed, found a lower form, by over 0.02 J/m², in 0 of 40 bare films that keep their phase. The largest gain was 0.00 J/m², or 0% of their mean surface energy.", "The records give the forms so found, but a film with no such start may have missed as much.", "In PBEsol, Quantum ESPRESSO's energies for each area differ from VASP's by 1.1% on average, in 82 of our bare films.", "On average over the 348 of our bare HfO2 films that had both, one-shot HSE06 differs from self-consistent HSE06 by 0.3% in the energy for each area, +0.05 eV (+0.6%) in the ionisation energy and +0.13 eV (+2.5%) in the gap.", "Another code, our DFT code, with its own PAW files, puts the polar, antipolar and tetragonal crystals' r²SCAN+rVV10 energies over the monoclinic's within 2.1 meV per cation of VASP's, and within 3.5%."], "doubts": ["Some of these results are doubtful; see the notes after them."], "thickness_at_the_crystal's_density_nm": 0.78, "r²SCAN+rVV10_phase": "Of the 28 bonds that its middle has as cut, it has broken 0, and it has made 0 new. As vectors they lie 0.22 Å from the crystal's. The coordination there is 6.7. So it keeps its phase. It is only metastable, as another film that was found lies 1.46 eV a cell (244 meV per cation) lower in r²SCAN+rVV10, at the same lattice. Of the 28 bonds that that one's middle has as cut, it has broken 6, and it has made 2 new. As vectors they lie 0.69 Å from the crystal's. The coordination there is 6.2. So it has left its phase, as it was cut. Of the compound's crystals that we calculated, each turned and strained to fit, the nearest to its middle is polar orthorhombic (Pmn2₁), with the atoms a root-mean-square 0.26 Å off, and the next is polar orthorhombic (Pca2₁), at 0.32 Å. That is no close fit.", "energies": {"about": "The film's energy over that of its crystal, for the area of its two faces, so it's their mean.", "surface_energy_J_per_m2": {"r²SCAN+rVV10": 2.53, "r²SCAN": 2.285, "PBEsol": 2.164, "LDA": 2.451, "one-shot HSE06": 2.146, "HSE06": 2.141, "spread_as_percent_of_the_main_value": 15}, "the_compound's_usual_phase": "monoclinic (P2₁/c)", "the_film's_energy_over_that_phase's_crystal_meV_per_cation": {"r²SCAN+rVV10": 1386.8, "r²SCAN": 1252.5, "PBEsol": 1186.1, "LDA": 1343.7, "one-shot HSE06": 1176.5, "HSE06": 1173.7}}, "r²SCAN+rVV10_stress": {"about": "The film's stress beyond its crystal's, as the mean of its two faces. It's positive where a face would shrink, and x is along the cell's first axis.", "surface_stress_N_per_m": {"xx": 2.28, "yy": 4.58, "xy": -3.07}}, "levels_eV": {"the_top's_vacuum_over_the_bottom's": {"r²SCAN+rVV10": 0.0, "r²SCAN": 0.0, "PBEsol": 0.0, "LDA": 0.0, "HSE06": 0.0}, "about_the_edges": "Against the vacuum beside each face. The film's own edges are its last filled and first empty levels, wherever in the film they lie. The crystal's edges are those of the bulk, placed by the mean potential at the middle layers' cations, so they leave out surface states and confinement.", "the_film's_own_edges": {"r²SCAN+rVV10": {"top": {"ionisation_energy": 7.68, "electron_affinity": 3.76}, "bottom": {"ionisation_energy": 7.68, "electron_affinity": 3.76}, "gap": 3.92}, "one-shot HSE06": {"top": {"ionisation_energy": 8.46, "electron_affinity": 3.38}, "bottom": {"ionisation_energy": 8.46, "electron_affinity": 3.38}, "gap": 5.07}, "HSE06": {"top": {"ionisation_energy": 8.42, "electron_affinity": 3.47}, "bottom": {"ionisation_energy": 8.42, "electron_affinity": 3.47}, "gap": 4.95}}, "the_crystal's_edges": {"r²SCAN+rVV10": {"top": {"ionisation_energy": 8.17, "electron_affinity": 3.62}, "bottom": {"ionisation_energy": 8.17, "electron_affinity": 3.62}, "gap": 4.55}, "one-shot HSE06": {"top": {"ionisation_energy": 8.91, "electron_affinity": 3.16}, "bottom": {"ionisation_energy": 8.91, "electron_affinity": 3.16}, "gap": 5.75}, "HSE06": {"top": {"ionisation_energy": 8.9, "electron_affinity": 3.25}, "bottom": {"ionisation_energy": 8.9, "electron_affinity": 3.25}, "gap": 5.66}}}, "r²SCAN+rVV10_structure": {"about": "Coordinations are Hoppe's effective ones, with their weighted bond lengths. An anion's charge is Bader's, with its hydrogens'. A face's anions are those down to 1.2 Å under its outer layer of cations.", "space_group_within_0.05_A": "P-1", "its_cut_leaves_two_like_faces": true, "the_crystal": {"coordination": 6.8, "bond_A": 2.125, "bader_charge_e": 2.65, "anions": ["4 O on 3 cations at 2.08 Å, -1.30 e", "4 O on 4 cations at 2.19 Å, -1.35 e"]}, "layers_of_cations_from_the_top": {"coordination": [4.7, 6.7, 4.7], "bond_A": [2.057, 2.125, 2.058], "bader_charge_e": [2.58, 2.65, 2.58]}, "spacings_between_them_A": [2.583, 2.583], "their_changes_from_the_crystal's_percent": [-0.3, -0.3], "each_face's_anions_and_any_foreign_ones_inside": {"top": ["2 O on 2 cations at 2.01 Å, -1.26 e", "1 O on 3 cations at 2.17 Å, -1.32 e"], "bottom": ["2 O on 2 cations at 2.01 Å, -1.26 e", "1 O on 3 cations at 2.17 Å, -1.32 e"]}, "cell_A": [[5.087, 0.0, 0.0], [0.849, 5.18, 0.0], [0.0, 0.0, 21.3]], "fractional_positions": {"O": "0.4804 0.9881 0.6705; 0.9256 0.3738 0.6615; 0.0971 0.7140 0.5928; 0.5432 0.4749 0.5630; 0.5678 0.9686 0.5557; 0.0753 0.1769 0.5376; 0.9256 0.8222 0.4624; 0.4332 0.0304 0.4443; 0.4578 0.5241 0.4370; 0.9039 0.2851 0.4072; 0.0754 0.6253 0.3385; 0.5206 0.0109 0.3295", "Hf": "0.7313 0.7111 0.6260; 0.2641 0.2594 0.6166; 0.2816 0.7908 0.5095; 0.7194 0.2082 0.4905; 0.7369 0.7396 0.3834; 0.2697 0.2879 0.3740"}}, "notes_on_the_results": {"doubts": ["Any faces with which it leaves its phase are passed over, so its faces needn't be those that it has at other thicknesses.", "No barrier towards the lower film was calculated, so this one may only rest on a shoulder on the way there."]}, "run_times": ["a crystal's r²SCAN+rVV10 relaxation in VASP, with steps from PET-MAD, 3 runs (12 to 24 atoms): 415 to 482 s each on 16 vCPUs (AMD EPYC).", "a search of the faces with the learned potential PET-MAD, 2 runs (18 atoms): 128 to 184 s each on 16 vCPUs (AMD EPYC, Intel Xeon).", "a film's r²SCAN+rVV10 relaxation in VASP, with steps from PET-MAD, 5 runs (18 atoms): 281 to 2,038 s each on 8 vCPUs (AMD EPYC, Intel Xeon).", "relaxations with the learned potential PET-MAD, 2 runs (18 atoms): 37 to 45 s each on 8 vCPUs (AMD EPYC).", "a film's single points in VASP, in r²SCAN+rVV10, r²SCAN, PBEsol and the LDA, with Bader's charges by critic2 (18 atoms): 287 s on 8 vCPUs (AMD EPYC).", "a film's one-shot HSE06 single point in VASP, after one in r²SCAN+rVV10 (18 atoms): 149 s on 16 vCPUs (Intel Xeon).", "a film's HSE06 single point in VASP, after one in r²SCAN+rVV10 (18 atoms): 580 s on 16 vCPUs (AMD EPYC).", "a crystal's single points in VASP, in r²SCAN+rVV10, r²SCAN, PBEsol and the LDA, with Bader's charges by critic2 (12 atoms): 205 s on 8 vCPUs (AMD EPYC).", "a crystal's one-shot HSE06 single point in VASP, after one in r²SCAN+rVV10, 2 runs (12 atoms): 109 to 135 s each on 8 vCPUs (AMD EPYC).", "a crystal's HSE06 single point in VASP, after one in r²SCAN+rVV10 (12 atoms): 406 s on 16 vCPUs (Intel Xeon).", "a crystal's single points in VASP, in r²SCAN+rVV10, r²SCAN, PBEsol and the LDA, with Bader's charges by critic2 (12 atoms): 176 s on 16 vCPUs (AMD EPYC).", "a crystal's HSE06 single point in VASP, after one in r²SCAN+rVV10 (12 atoms): 583 s on 32 vCPUs (AMD EPYC).", "a crystal's r²SCAN+rVV10 relaxation in VASP, with steps from PET-MAD, 6 runs (12 atoms): 264 to 519 s each on 8 vCPUs (AMD EPYC)."]}